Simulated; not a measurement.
{"material": "amorphous SiO₂/largely crystalline HfO₂ with an oxide layer of 75% Zr and 25% Ge", "family": "dipole layers between amorphous silica and largely crystalline hafnia", "design": {"dopant": "Zr", "codopant": "Ge", "share": 25}, "added_cations_1e14_per_cm2": {"Ge": 1.81, "Zr": 5.44}, "method": "Learned potentials made this structure. NEP89 quenched the two films, and PET-MAD relaxed them, and then, with every mass set to 25 u, melted the middle of the stack at 5000 K, held it at 3200 K for 4.5 ps, cooled it to 1400 K in 9 ps and then to 100 K, and relaxed it. r²SCAN at 500 eV (PAW, Γ point, dipole correction) then relaxed it for up to 12 steps, towards 0.12 eV/Å. Atoms tagged 0 stayed where the potentials put them, and those tagged 2 moved as one body. The undoped stacks' and crystalline oxides' values were calculated beforehand in the DFT code, with the same PAW files. A threshold shift is the vacuum step of a blank, which is the same stack with a layer of HfO₂, less this stack's.", "check_against_measurements": "This method missed its check: for six elements, differences between mean shifts were 0.32 V off, where 0.25 was allowed and predicting no change gives 0.44. That supports a large change's direction, and not its size. The other quantities are unchecked. No measured shift was compared for Ge. No measured shift was compared for Zr.", "limits": "There is no silicon channel, gate metal or fixed charge, and the layer was put at the interface by hand. The potentials have no explicit long-range electrostatics. PET-MAD's energies favour large dipoles more than r²SCAN's do, so it probably exaggerates differences between layers. The slab's free faces can set its gap. The melt's height is fixed by an assumed volume for each oxide, which the added thickness mostly repeats.", "note": "This is one small glass. Its step scatters from glass to glass by 0.6 to 1.2 V, depending on the layer, so only the mean of many is a prediction. A state's shares are as the DFT code divides it among the atoms, and another division would give other shares.", "zero_of_the_shifts": "The blank only adds HfO₂ to HfO₂, which should shift nothing, yet its vacuum step lies 0.26 ± 0.05 V from that of the stack with no layer, for an unknown cause. So the zero of these shifts is unsure by about that much, and those from the blank were mostly more negative than the measured ones. This layer's mean shift is negative from the blank and positive from the stack with no layer, so the calculation doesn't show which way it moves a threshold.", "threshold_shift_of_all_cells_V": {"mean": -0.097, "standard_error": 0.07, "cells": 127, "mean_from_the_stack_with_no_layer": 0.168}, "r2SCAN": {"vacuum_step_hafnia_less_silica_eV": -1.599, "slab_gap_eV": 3.886, "highest_filled_state_shares": {"O": 0.96, "Si": 0.02, "Hf": 0.01, "Ge": 0.0, "Zr": 0.01}, "lowest_empty_state_shares": {"O": 0.34, "Si": 0.01, "Hf": 0.09, "Ge": 0.0, "Zr": 0.56}, "threshold_shift_V": 0.177, "largest_force_left_eV_per_angstrom": 0.093, "dopants": {"Ge": {"effective_coordination_number": 3.96, "oxygen_bond_angstrom": 1.754, "share_of_its_oxygens_on_Si": 0.75, "share_of_its_oxygens_on_Hf": 0.12}, "Zr": {"effective_coordination_number": 5.5, "oxygen_bond_angstrom": 2.099, "share_of_its_oxygens_on_Si": 0.33, "share_of_its_oxygens_on_Hf": 0.54}}, "Si_O_Si_bridges": 39, "oxygens_on_one_Si": 18, "O_O_bonds": 0}, "structure_from_the_learned_potentials": {"cell_angstrom": [10.5, 10.5, 29.0], "elements": "O O Si O O O O O O Si Si O Si Si Si O O O Si O O O Si O O O Si Si O O Si O O O Si O Si O O Si O O O O O Si O Si O Si Si O O Si Si Si O O O O O Si O O O O Si Si O O O O Hf Hf O Hf O O Hf O Hf O O Hf Hf O Hf O Hf O O O O O O Hf O O O O O Hf O Hf O O Hf Hf O O Hf O O O O O O O O O Hf O O O O Hf O O Hf Hf Hf O O Hf O Hf Hf O O O O O Hf O Ge O O O Zr O Zr O O O Zr Zr O O O O O Zr O Ge O O Zr O", "tags": "100001000111110101000100000111101001000111011101100111001001000100101010111212121111222121222211111122111121212122212122121122121111222222221122111111111111111111111111", "positions_angstrom": [[5.367, 4.33, 10.128], [2.27, 1.735, 8.32], [4.449, 5.534, 6.122], [8.019, 7.15, 5.13], [8.524, 3.012, 6.354], [10.082, 5.223, 10.346], [5.318, 6.712, 5.382], [0.569, 9.319, 8.57], [6.514, 10.289, 7.62], [3.02, 0.799, 9.441], [1.531, 6.782, 12.543], [5.945, 9.105, 9.808], [1.118, 0.535, 13.502], [3.502, 9.195, 13.159], [6.81, 8.898, 8.438], [5.044, 1.734, 14.338], [5.598, 1.404, 5.757], [8.346, 8.991, 9.034], [6.651, 0.181, 6.022], [6.735, 7.722, 7.328], [9.37, 0.597, 7.774], [5.258, 6.807, 14.051], [8.494, 4.187, 7.467], [1.124, 5.967, 8.245], [9.398, 8.479, 6.821], [2.342, 7.92, 7.099], [1.857, 1.486, 6.732], [9.358, 3.787, 10.097], [4.507, 0.874, 10.092], [4.983, 4.909, 15.651], [6.198, 1.629, 13.173], [7.057, 4.287, 8.167], [7.625, 5.078, 14.731], [2.818, 5.676, 6.028], [5.484, 4.293, 8.512], [4.926, 0.726, 18.391], [4.62, 2.615, 6.255], [8.17, 0.663, 5.585], [8.886, 5.684, 7.051], [5.293, 10.162, 10.891], [2.592, 0.014, 13.123], [6.674, 5.642, 12.049], [1.88, 10.378, 6.5], [4.39, 9.194, 11.813], [10.017, 2.509, 10.812], [1.132, 5.424, 9.87], [4.791, 5.529, 7.718], [4.829, 6.507, 15.593], [6.173, 0.488, 11.996], [1.972, 9.331, 7.734], [1.638, 6.504, 6.779], [7.861, 3.808, 10.615], [4.292, 9.298, 14.596], [6.484, 4.214, 11.331], [9.27, 1.555, 6.45], [6.573, 7.714, 5.708], [1.778, 6.47, 10.942], [0.367, 1.914, 6.173], [4.869, 4.063, 5.523], [7.567, 1.33, 14.013], [4.868, 2.918, 7.856], [9.285, 6.987, 6.168], [3.149, 9.836, 8.726], [6.141, 3.077, 12.425], [9.59, 3.572, 8.495], [6.321, 9.27, 5.235], [8.082, 0.718, 15.439], [9.541, 9.507, 8.077], [1.996, 1.037, 10.672], [3.066, 2.214, 5.935], [1.828, 3.941, 10.279], [0.346, 6.641, 5.777], [4.727, 4.357, 19.668], [8.342, 4.352, 19.741], [1.275, 0.463, 18.362], [3.086, 0.693, 22.333], [6.644, 0.38, 20.198], [8.336, 9.785, 21.854], [4.81, 9.645, 19.725], [6.584, 7.38, 23.867], [10.095, 1.644, 18.78], [9.098, 1.952, 15.985], [10.047, 5.709, 19.932], [9.661, 8.388, 14.271], [10.085, 5.941, 22.344], [3.082, 4.567, 23.818], [8.339, 3.276, 23.44], [6.672, 0.406, 16.368], [4.837, 8.528, 23.438], [10.108, 8.382, 19.887], [1.337, 7.057, 22.052], [4.834, 1.812, 22.047], [4.836, 7.059, 22.049], [3.084, 9.817, 23.801], [1.41, 5.668, 17.969], [8.304, 9.451, 19.732], [0.046, 7.242, 12.883], [1.356, 8.211, 18.131], [3.268, 6.756, 16.151], [10.086, 0.357, 20.294], [10.084, 7.379, 23.867], [3.086, 5.94, 22.344], [3.142, 8.373, 19.99], [1.318, 4.383, 19.669], [8.458, 0.428, 18.361], [3.094, 0.419, 20.188], [6.585, 5.943, 22.341], [3.018, 1.693, 18.546], [10.09, 2.126, 23.861], [6.548, 2.97, 16.636], [8.336, 8.531, 23.439], [10.484, 7.158, 15.924], [8.341, 4.535, 21.861], [1.34, 1.811, 22.042], [1.331, 9.783, 21.854], [6.476, 3.2, 19.684], [6.588, 9.823, 23.81], [8.25, 5.453, 17.855], [4.841, 9.784, 21.855], [10.09, 4.569, 23.818], [1.358, 9.489, 19.763], [3.086, 2.123, 23.867], [6.756, 5.695, 20.133], [8.57, 2.973, 18.243], [4.831, 4.533, 21.862], [4.835, 3.276, 23.442], [3.386, 1.262, 16.489], [6.586, 4.57, 23.812], [3.073, 7.076, 18.378], [6.724, 6.871, 18.288], [10.185, 7.082, 18.223], [2.952, 5.706, 20.122], [8.334, 7.06, 22.05], [10.088, 0.692, 22.334], [6.586, 2.129, 23.863], [1.336, 8.527, 23.439], [6.586, 0.694, 22.336], [3.088, 7.377, 23.87], [10.085, 9.821, 23.809], [8.337, 1.811, 22.048], [6.438, 8.399, 19.629], [2.951, 3.161, 19.993], [1.338, 3.276, 23.44], [1.336, 4.532, 21.859], [6.909, 6.304, 13.646], [8.408, 8.063, 18.116], [10.174, 3.153, 20.122], [1.79, 5.551, 13.607], [0.95, 2.575, 15.898], [8.855, 9.84, 15.42], [8.272, 3.991, 16.222], [2.594, 7.88, 13.081], [1.077, 2.115, 12.912], [5.964, 7.262, 16.491], [1.442, 5.708, 15.531], [4.522, 3.065, 15.858], [10.351, 4.295, 15.762], [7.921, 7.696, 13.706], [4.232, 8.873, 17.781], [1.062, 0.833, 15.097], [2.484, 3.782, 15.6], [4.708, 10.201, 16.274], [10.492, 9.94, 13.212], [1.208, 2.502, 11.176], [1.174, 2.874, 17.971], [4.831, 5.97, 18.449], [6.788, 1.677, 18.317], [4.285, 3.272, 17.952]]}, "structure_after_r2SCAN": {"cell_angstrom": [10.5, 10.5, 29.0], "elements": "O O Si O O O O O O Si Si O Si Si Si O O O Si O O O Si O O O Si Si O O Si O O O Si O Si O O Si O O O O O Si O Si O Si Si O O Si Si Si O O O O O Si O O O O Si Si O O O O Hf Hf O Hf O O Hf O Hf O O Hf Hf O Hf O Hf O O O O O O Hf O O O O O Hf O Hf O O Hf Hf O O Hf O O O O O O O O O Hf O O O O Hf O O Hf Hf Hf O O Hf O Hf Hf O O O O O Hf O Ge O O O Zr O Zr O O O Zr Zr O O O O O Zr O Ge O O Zr O", "tags": "100001000111110101000100000111101001000111011101100111001001000100101010111212121111222121222211111122111121212122212122121122121111222222221122111111111111111111111111", "positions_angstrom": [[5.372, 4.321, 10.112], [2.27, 1.735, 8.32], [4.449, 5.534, 6.122], [8.019, 7.15, 5.13], [8.524, 3.012, 6.354], [10.137, 5.201, 10.362], [5.318, 6.712, 5.382], [0.569, 9.319, 8.57], [6.514, 10.289, 7.62], [3.078, 0.825, 9.405], [1.556, 6.949, 12.288], [5.95, 9.086, 9.788], [1.162, 0.629, 13.396], [3.526, 9.324, 13.008], [6.81, 8.898, 8.438], [5.149, 1.68, 14.146], [5.598, 1.404, 5.757], [8.345, 8.996, 9.032], [6.651, 0.181, 6.022], [6.735, 7.722, 7.328], [9.37, 0.597, 7.774], [5.306, 7.058, 13.536], [8.494, 4.187, 7.467], [1.124, 5.967, 8.245], [9.398, 8.479, 6.821], [2.342, 7.92, 7.099], [1.857, 1.486, 6.732], [9.417, 3.762, 10.098], [4.618, 0.949, 9.898], [5.062, 5.22, 15.151], [6.307, 1.718, 12.983], [7.057, 4.287, 8.167], [7.74, 5.411, 14.351], [2.818, 5.676, 6.028], [5.484, 4.293, 8.512], [4.971, 1.079, 17.873], [4.62, 2.615, 6.255], [8.17, 0.663, 5.585], [8.886, 5.684, 7.051], [5.351, 10.258, 10.755], [2.671, 0.173, 13.125], [6.855, 5.767, 11.722], [1.88, 10.378, 6.5], [4.347, 9.385, 11.643], [10.167, 2.526, 10.8], [1.161, 5.472, 9.826], [4.791, 5.529, 7.718], [4.884, 6.825, 15.098], [6.278, 0.6, 11.8], [1.972, 9.331, 7.734], [1.638, 6.504, 6.779], [7.913, 3.679, 10.608], [4.41, 9.342, 14.37], [6.556, 4.27, 11.237], [9.27, 1.555, 6.45], [6.573, 7.714, 5.708], [1.824, 6.652, 10.709], [0.367, 1.914, 6.173], [4.869, 4.063, 5.523], [7.732, 1.513, 13.72], [4.868, 2.918, 7.856], [9.285, 6.987, 6.168], [3.149, 9.836, 8.726], [6.132, 3.236, 12.409], [9.59, 3.572, 8.495], [6.321, 9.27, 5.235], [8.237, 0.917, 15.16], [9.541, 9.507, 8.077], [2.183, 1.169, 10.718], [3.066, 2.214, 5.935], [1.942, 4.052, 10.268], [0.346, 6.641, 5.777], [4.804, 4.708, 19.173], [8.41, 4.688, 19.247], [1.363, 0.796, 17.88], [3.158, 1.027, 21.816], [6.702, 0.723, 19.684], [8.408, 10.119, 21.338], [4.876, 9.975, 19.208], [6.657, 7.714, 23.351], [10.174, 1.975, 18.245], [9.235, 2.17, 15.669], [10.124, 6.041, 19.442], [9.681, 8.584, 13.918], [10.158, 6.275, 21.828], [3.154, 4.901, 23.301], [8.412, 3.61, 22.924], [6.803, 0.642, 16.033], [4.91, 8.862, 22.922], [10.186, 8.724, 19.392], [1.41, 7.391, 21.535], [4.907, 2.146, 21.531], [4.909, 7.393, 21.533], [3.156, 10.151, 23.284], [1.486, 5.982, 17.473], [8.381, 9.767, 19.232], [0.055, 7.366, 12.598], [1.442, 8.535, 17.644], [3.337, 7.034, 15.694], [10.171, 0.701, 19.778], [10.157, 7.713, 23.35], [3.158, 6.274, 21.828], [3.22, 8.712, 19.51], [1.39, 4.703, 19.16], [8.54, 0.748, 17.895], [3.174, 0.757, 19.686], [6.657, 6.277, 21.825], [3.07, 2.044, 18.07], [10.162, 2.461, 23.344], [6.637, 3.246, 16.138], [8.408, 8.865, 22.923], [10.515, 7.397, 15.534], [8.413, 4.869, 21.345], [1.412, 2.145, 21.526], [1.404, 10.117, 21.337], [6.535, 3.55, 19.2], [6.66, 10.157, 23.294], [8.318, 5.762, 17.369], [4.914, 10.118, 21.338], [10.163, 4.903, 23.302], [1.433, 9.824, 19.259], [3.158, 2.457, 23.351], [6.831, 6.042, 19.63], [8.609, 3.29, 17.788], [4.904, 4.867, 21.345], [4.908, 3.61, 22.926], [3.366, 1.638, 16.016], [6.659, 4.904, 23.296], [3.164, 7.425, 17.894], [6.803, 7.205, 17.782], [10.263, 7.412, 17.741], [3.022, 6.048, 19.614], [8.407, 7.394, 21.534], [10.16, 1.026, 21.818], [6.658, 2.464, 23.347], [1.408, 8.861, 22.922], [6.658, 1.028, 21.819], [3.161, 7.711, 23.354], [10.158, 10.155, 23.293], [8.41, 2.145, 21.531], [6.511, 8.743, 19.116], [3.03, 3.506, 19.506], [1.411, 3.61, 22.924], [1.408, 4.866, 21.343], [6.987, 6.585, 13.254], [8.489, 8.38, 17.638], [10.253, 3.482, 19.6], [1.851, 5.666, 13.241], [1.109, 2.777, 15.37], [8.967, 10.019, 15.137], [8.389, 4.267, 15.789], [2.555, 8.062, 12.909], [1.214, 2.284, 12.937], [6.062, 7.531, 15.975], [1.506, 5.939, 15.16], [4.618, 3.394, 15.428], [10.453, 4.492, 15.32], [7.928, 8.02, 13.266], [4.335, 9.193, 17.307], [0.987, 0.858, 14.978], [2.601, 4.071, 15.173], [4.788, 10.61, 15.807], [10.563, 10.11, 12.871], [1.351, 2.626, 11.163], [1.268, 3.208, 17.467], [4.912, 6.309, 17.96], [6.868, 1.989, 17.872], [4.368, 3.626, 17.46]]}, "run_times": ["melt and quench of 2 cells with the learned potential PET-MAD, 64 runs (168 atoms): 2,061 to 4,903 s each on 4 vCPUs (AMD EPYC, Intel Xeon).", "r²SCAN relaxation, 128 runs (168 atoms): 101 to 600 s each on 16 vCPUs (AMD EPYC, Intel Xeon).", "HSE06 single point, 4 runs (168 atoms): 434 to 776 s each on 16 vCPUs (AMD EPYC, Intel Xeon)."]}